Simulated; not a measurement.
{"formula": "Nd2CuO4", "space_group": "I4/mmm", "property": "the optical frequencies, with the atoms that move in each", "method": {"name": "lattice dynamics at Γ, starting from the crystal as relaxed in LDA", "program": "our DFT code", "run_in": "LDA", "as_run": ["Our DFT code calculated the vibrations at Γ by perturbation theory in LDA, for the relaxed crystal."], "in_general": "The harmonic frequencies at the zone centre of the primitive cell are calculated in the ground state's own method and magnetic order, for a metal or an insulator. They leave out the longitudinal shift, anharmonicity and the rest of the zone, so they can't show that a crystal is stable. Against 15 or more crystals' measurements, r²SCAN's and HSE06's highest frequency was typically 2 or 3% off, more if soft. Our DFT code gives the force constants, or VASP the forces on displaced atoms, from which our own scripts take them. The scripts impose the crystal's symmetry and the acoustic sum rule, and find the modes.", "caveats": ["Our PAW files hold the 4f electrons of Nd in the core, as those of a trivalent ion, so its 4f moments and levels are left out unless a method treats that shell by name."]}, "notes": ["Our DFT code calculated the vibrations at Γ by perturbation theory in LDA, for the relaxed crystal."], "structure": {"cell": {"a": 3.882, "c": 12.095}, "sites": [["Nd", "4e", 0, 0, 0.3516], ["Cu", "2a", 0, 0, 0], ["O", "4c", 0, 0.5, 0], ["O", "4d", 0, 0.5, 0.25]], "relaxed_in": "LDA", "starting_structure": "a measured one from the Crystallography Open Database"}, "values": {"lowest_optical_vibration_at_Γ_in_cm⁻¹": 127, "highest_vibration_at_Γ_without_the_longitudinal_shift_in_cm⁻¹": 530}, "notes_on_the_results": {"notes": ["Optical vibrations at Γ in cm⁻¹, each with the element that has the largest share of its kinetic energy: 127 (×2, 99% Nd), 127 (×2, 55% Cu), 127 (81% Cu), 235 (100% Nd), 271 (100% O), 272 (87% O), 283 (×2, 83% O), 366 (100% O), 388 (×2, 91% O), 507 (×2, 87% O), 516 (97% O), 530 (×2, 99% O).", "Each element's frequency in cm⁻¹, if one of its atoms moved in every primitive cell, all in step, with the other atoms held, as a root mean square over sites and directions: Nd 155, Cu 207 and O 403. That leaves out the forces between an atom and its own copies, the nearest 3.9 Å away, so an atom that moved alone could be far faster. The root mean square of all the frequencies at Γ, with the three acoustic ones as zero, is 325 cm⁻¹."]}, "run_times": {"this_calculation": ["Our DFT code, LDA DFPT Γ-point phonons with their ground state (7 atoms, 972 k-points): 2.0 min on 16 vCPUs (Intel Xeon)."]}}